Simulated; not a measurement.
{"formula": "MgTi2O2(PO4)2", "space_group": "P2_1/c", "property": "Seebeck coefficient against doping and temperature", "of": {"carriers": "holes"}, "method": {"name": "Boltzmann equation at a constant relaxation time, on HSE06's bands with spin–orbit coupling, as our own script fitted them to its levels and r²SCAN's", "program": "The DFT code and BoltzTraP2 26.3.1", "known_error": "In our only tests with gaps over 1 eV in r²SCAN, on three oxides and TiCoSb, whose gaps reach 2.2 eV, it fell short of all 14 measured coefficients, typically by a third."}, "notes": ["BoltzTraP2 interpolated the bands from 99 k-points that symmetry leaves distinct, and misses further points near the edges by about 3 meV.", "Each mass is that of one parabolic band with as many holes and the same conductivity or Seebeck coefficient.", "The values without an axis are for grains of all orientations side by side. In so low a symmetry the axes are the conductivity's principal ones, which are found anew at each doping and temperature.", "While one sign of carrier conducts, the coefficient depends on how the relaxation time changes with energy, and not on its length. The second set of values has scattering in proportion to the density of states, which in doped crystals missed measurements by more, nearly always falling short, and sometimes had the wrong sign.", "Doping only moves the Fermi level in the static crystal's bands, which is crude at 10²¹ per cm³. Phonon drag and polarons are left out, and whether the crystal can be so doped or so heated isn't calculated.", "The remaining notes are on the crystal's structure and ground state.", "In a wide-gap oxide of Ti, V, Nb, Ta, Mo or W, the gap in r²SCAN is typically 0 to 15% below the measured edge of absorption, by our tests."], "caution": "Some of these results are doubtful; see the notes after them.", "structure": {"cell": {"a": 7.36, "b": 7.404, "c": 7.323, "beta": 119.47}, "sites": [["Mg", "2a", 0, 0, 0], ["Ti", "4e", 0.2665, 0.2225, 0.793], ["P", "4e", 0.2444, 0.6216, 0.9947], ["O", "4e", 0.0593, 0.7481, 0.4134], ["O", "4e", 0.2139, 0.0034, 0.3136], ["O", "4e", 0.2313, 0.1607, 1.0015], ["O", "4e", 0.2592, 0.5083, 0.1768], ["O", "4e", 0.443, 0.7336, 0.0716]], "relaxed_in": "r²SCAN", "starting_structure": "a calculated one from the Materials Project"}, "values": {"net_doping_per_cm3": [1e+18, 1e+19, 1e+20, 1e+21], "seebeck_coefficient_microvolt_per_K": {"300 K": [723, 525, 330, 150], "600 K": [795, 597, 399, 202], "900 K": [822, 624, 425, 226]}, "seebeck_coefficient_with_scattering_by_density_of_states_microvolt_per_K": {"300 K": [657, 459, 266, 111], "600 K": [758, 560, 363, 175], "900 K": [797, 599, 401, 204]}, "seebeck_coefficient_by_axis_microvolt_per_K": {"best conducting": {"300 K": [740, 542, 346, 166], "600 K": [806, 607, 409, 210], "900 K": [824, 626, 427, 226]}, "second": {"300 K": [710, 511, 315, 129], "600 K": [778, 580, 382, 187], "900 K": [820, 622, 424, 228]}, "third": {"300 K": [688, 490, 293, 110], "600 K": [766, 568, 370, 179], "900 K": [812, 614, 416, 221]}}, "conductivity_over_relaxation_time_1e18_per_ohm_m_s": {"300 K": [0.0082, 0.082, 0.81, 7.3], "600 K": [0.0066, 0.066, 0.65, 6.2], "900 K": [0.0053, 0.053, 0.53, 5.0]}, "conductivity_over_relaxation_time_by_axis_1e18_per_ohm_m_s": {"best conducting": {"300 K": [0.015, 0.15, 1.5, 14], "600 K": [0.013, 0.13, 1.3, 13], "900 K": [0.011, 0.11, 1.1, 11]}, "second": {"300 K": [0.0051, 0.051, 0.5, 4.3], "600 K": [0.0035, 0.035, 0.35, 3.1], "900 K": [0.0027, 0.027, 0.27, 2.5]}, "third": {"300 K": [0.0048, 0.047, 0.46, 3.4], "600 K": [0.0029, 0.029, 0.28, 2.4], "900 K": [0.0021, 0.021, 0.21, 1.9]}}, "fermi_level_below_the_valence_band_top_eV": {"300 K": [-0.15, -0.09, -0.03, 0.04], "600 K": [-0.37, -0.25, -0.13, 0.01], "900 K": [-0.6, -0.42, -0.24, -0.05]}, "conductivity_mass_in_electron_masses": {"300 K": [3.4, 3.4, 3.5, 3.8], "600 K": [4.3, 4.3, 4.3, 4.6], "900 K": [5.3, 5.3, 5.3, 5.6]}, "seebeck_mass_in_electron_masses": {"300 K": [5.9, 5.9, 6.0, 6.1], "600 K": [5.2, 5.2, 5.2, 4.9], "900 K": [4.2, 4.2, 4.2, 4.0]}, "highest_power_factor_over_relaxation_time_1e10_W_per_m_K2_s": {"300 K": 17, "600 K": 25, "900 K": 26}, "doping_at_that_power_factor_per_cm3": {"300 K": 1e+21, "600 K": 1e+21, "900 K": 1e+21}, "seebeck_coefficient_at_that_power_factor_microvolt_per_K": {"300 K": 153, "600 K": 202, "900 K": 226}, "gap_of_these_bands_eV": 5.07}, "ground_state": {"method": "r²SCAN", "program": "dft", "energy_above_hull_meV_per_atom": 0, "magnetic_order": "none"}, "notes_on_the_results": {"notes": ["The bands are r²SCAN's, corrected by a fit to HSE06's own levels at 39 k-points. Near the edges the fit misses a point that is left out of it by about 8 meV, on average.", "The bands have a gap of 5.07 eV, against a gap of 3.69 eV in r²SCAN with spin–orbit coupling.", "Within 0.3 eV of their top, the valence bands have maxima at the zone-boundary point k = (0.5, 0.5, 0) (one valley, shared by 2 bands), at the zone-boundary point k = (0.5, 0, −0.5) (one valley, 0.08 eV lower) and at a point near k = (0.53, 0, −0.33) (2 valleys, 0.16 eV lower). Here k is in the reciprocal axes of the conventional cell. Near the conduction band's bottom the fit misses one of HSE06's own levels by 54 meV. Valleys with a barrier of under 15 meV between them count as one.", "The highest power factor is sought among the dopings of 10¹⁷ to 10²¹ per cm³ that give the coefficient the carriers' own sign, and leave the Fermi level within 0.5 eV of the gap. At 600 and 900 K it is still rising at one of those limits."]}, "run_times": {"this_property": ["r²SCAN+SOC single point with band energies, 5 runs (30 atoms, 36 k-points): from 24 s (bands at 9 k-points) to 48 s (bands at 43 k-points) on 16 vCPUs (AMD EPYC), summing to 3.1 min.", "Gaussian-process model of a hybrid's correction to the bands, 3 runs: 1 to 2 s each on 4 vCPUs (Intel Xeon), summing to 5 s.", "HSE06+SOC single point with band energies, 5 runs (30 atoms, 20 k-points, bands at 6 k-points, light settings): 68 s to 1.7 min each on 32 vCPUs (AMD EPYC), summing to 7.4 min.", "BoltzTraP2, band interpolation and Boltzmann transport (30 atoms, 26 bands, 99 irreducible k-points): 5 s on 4 vCPUs (Intel Xeon).", "BoltzTraP2, band interpolation and search for valleys (30 atoms, 26 bands, 99 irreducible k-points): 2 s on 4 vCPUs (Intel Xeon).", "Together these used 4.8 vCPU-hours."]}}